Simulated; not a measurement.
{"formula": "Cr2Ru5Ir", "space_group": "Amm2", "property": "plasma frequency and Fermi velocity", "method": {"name": "r²SCAN", "program": "The DFT code and BoltzTraP2 26.3.1", "known_error": "In our tests on 28 metals, its plasma frequencies missed the measured ones by 13% in the median and were mostly too high, most of all in the magnets Fe and FeSn, at 1.7 and 2.6 times the measured."}, "notes": ["BoltzTraP2 interpolated the bands from 2112 irreducible k-points. The sums over the Fermi surface are at 300 K, without spin–orbit coupling. The plasma frequency is Drude's, unscreened. All electrons are taken to have one mean free path λ, which isn't calculated. Correlations that make electrons heavier are left out.", "These are the figures of the magnetic order that is given, and can change much with that order.", "The remaining notes are on the crystal's structure and ground state.", "r²SCAN puts the magnetic metals Cr, Fe and Co too low in energy beside many of their compounds, so one that has been made can seem unstable, most of all where that element is among its competing phases.", "r²SCAN can give a metal moments that are too large, or that the real one lacks, and can choose the wrong order."], "values": {"plasma_frequency_eV": 4.93, "rms_fermi_velocity_1e5_m_per_s": 4.76, "resistivity_times_mean_free_path_1e-16_ohm_m2": 11.1, "lowest_plasma_frequency_eV": 4.76, "highest_plasma_frequency_eV": 5.08, "resistivity_times_mean_free_path_along_best_axis_1e-16_ohm_m2": 10.1, "resistivity_times_mean_free_path_along_worst_axis_1e-16_ohm_m2": 11.8, "spin_polarisation_of_current_percent": 22}, "structure": {"cell": {"a": 4.272, "b": 5.395, "c": 9.356}, "sites": [["Cr", "2a", 0, 0, 0], ["Cr", "2b", 0.5, 0, 0.3337], ["Ru", "2a", 0, 0, 0.4998], ["Ru", "4d", 0, 0.247, 0.2512], ["Ru", "4e", 0.5, 0.2474, 0.0843], ["Ir", "2b", 0.5, 0, 0.8356]], "relaxed_in": "r²SCAN", "starting_structure": "a calculated one from the Open Quantum Materials Database"}, "ground_state": {"method": "r²SCAN", "program": "dft", "energy_above_hull_meV_per_atom": 30, "magnetic_order": "ferrimagnetic"}, "notes_on_the_results": {"notes": ["The plasma frequency is 5.08 eV along b, 4.94 along a and 4.76 along c, with a root mean square of 4.93.", "The resistivity times λ is 10.1 × 10⁻¹⁶ Ω m² along b, 11.5 along c and 11.8 along a, with a harmonic mean of 11.1.", "The mean plasma frequency is 3.84 eV for the majority spin and 3.09 eV for the minority spin, which add in squares. In these sums the two spins have 0.30 and 0.26 states per eV and atom, with root-mean-square velocities of 5.06 and 4.39 × 10⁵ m/s. With one relaxation time, the current's spin polarisation is 22%, in favour of the majority spin."]}, "run_times": {"this_property": ["r²SCAN single point with band energies, 11 runs (8 atoms, 864 k-points, spin-polarised): from 25 s (bands at 125 k-points) to 48 s (bands at 528 k-points) on 16 vCPUs, summing to 7.6 min.", "BoltzTraP2, band interpolation and Boltzmann transport, 4 runs (8 atoms, 21 bands): from 15 s (301 irreducible k-points) to 52 s (2,112 irreducible k-points) on 4 vCPUs (AMD EPYC), summing to 1.9 min.", "Together these used 2.2 vCPU-hours."]}}